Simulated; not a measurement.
{"formula": "MgInAlSe4", "space_group": "I-4", "property": "large polarons", "method": {"name": "r²SCAN+rVV10, by Fröhlich's model and Feynman's solution of it, from the band masses, the Born charges and the vibrations at Γ, with the response to a field in r²SCAN", "program": "dft", "known_error": "In our tests on six simple semiconductors and halides, the electrons' coupling lay within 20% of the value that follows from measurements in five (listed by Devreese, arXiv:cond-mat/0004497) and was half of it in CuCl (whose measured phonon we took from memory), and holes, edges of d or f bands and compounds of Pb, Bi or Po weren't tested."}, "notes": ["Spin–orbit coupling is left out. Where an edge is made of the levels of In or Se, other than s levels, it can change that carrier's mass severalfold, and the other values change with the mass.", "Masses are in electron masses, at the polar phonons' energy from each band edge, and α is the Fröhlich coupling. The model leaves out short-range forces, which can trap a carrier whatever its α.", "Here k is in the reciprocal vectors of the cell that is given.", "The remaining notes are on the crystal's structure and ground state.", "The gap in r²SCAN+rVV10 is typically 20 to 30% too narrow, by our tests."], "structure": {"cell": {"a": 5.88, "c": 10.892}, "sites": [["Mg", "2a", 0, 0, 0], ["In", "2b", 0, 0, 0.5], ["Al", "2c", 0, 0.5, 0.25], ["Se", "8g", 0.2483, 0.2485, 0.1409]], "relaxed_in": "r²SCAN+rVV10", "starting_structure": "a calculated one from the Alexandria database"}, "values": {"electron_frohlich_coupling": 0.674, "electron_polaron_binding_meV": 21, "electron_polaron_mass_m_e": 0.26, "hole_frohlich_coupling": null, "hole_polaron_binding_meV": null, "hole_polaron_mass_m_e": null, "mean_longitudinal_polar_phonon_meV": 31}, "ground_state": {"method": "r²SCAN+rVV10", "program": "dft", "energy_above_hull_meV_per_atom": 4, "magnetic_order": "none"}, "notes_on_the_results": {"notes": ["ε∞ is 5.40 and ε₀ is 8.23, and 1/ε∞ − 1/ε₀, as a mean over directions, is 0.0637. The longitudinal polar modes that screen most lie between 9 and 49 meV. One mean stands for them only roughly.", "Electrons, at Γ: the conductivity mass is 0.23, and α uses ⟨√m⟩² = 0.23. Summed over the polar modes, α is 0.67, and with a mean phonon of 31 meV the length √(ħ/2mω) is 23.0 Å. The polaron is bound by 20.9 meV, and its mass is 0.26.", "Holes, at a point near k = (0.49, 0.08, 0.05): the conductivity mass is 1.6, and α uses ⟨√m⟩² = 1.7. Summed over the polar modes, α is 1.83, and with a mean phonon of 31 meV the length √(ħ/2mω) is 8.5 Å. The polaron is bound by 57.4 meV, and its mass is 2.3. By direction and band, the masses run from about 0.96 to 2.9 or more, so one mass stands for them only roughly. None of these numbers for the holes counts as a value, since in r²SCAN+rVV10 another valley at a point near k = (0.29, 0.01, 0.47), or a flat stretch of the band, lies within 0.05 eV of their edge, and the model leaves that out."]}, "run_times": {"this_property": ["r²SCAN+rVV10 finite-difference Γ-point phonons with their ground state (7 atoms, 75 k-points): 29 s on 16 vCPUs (AMD EPYC).", "r²SCAN DFPT permittivity and Born charges with their ground state (7 atoms, 75 k-points, further k-points of its own for the field's response): 21 s on 16 vCPUs (AMD EPYC).", "r²SCAN+rVV10 single point with band energies, 4 runs (7 atoms, 4×4×4 k-mesh): from 5 s (bands at 1 k-point) to 26 s (bands at 49 k-points) on 4 vCPUs, summing to 49 s.", "r²SCAN+rVV10 single point with band energies (7 atoms, 4×4×4 k-mesh, bands at 393 k-points): 10 s on 16 vCPUs (AMD EPYC).", "Together these used 19 vCPU-minutes."]}}